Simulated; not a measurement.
{"material": "I4/mcm W₅Si₃(110) on R3m NiS(11-20)", "family": "joints between two conductors", "design": {"substrate": "NiS", "film": "W5Si3", "fit": 1}, "method": "One abrupt interface between two stoichiometric slabs in vacuum, at 0 K, with the film strained to the substrate. Indices are on the axes of each space group's standard setting. Each crystal was relaxed beforehand in r²SCAN+rVV10 in VASP. The learned potential PET-MAD ranked its faces and endings, and with D3 chose the arrangement, and but for magnetic metals and some other magnets set the film's thinning and inner displacements and each slab's far face, which DFT holds as they are. r²SCAN+rVV10 in our DFT code (PAW, 480 eV, dipole correction) relaxed up to 6 Å on each side of the interface, and the same atoms of each slab alone, for up to three pairs of endings. The values are those of the pair with the highest work of separation less the cost of its two cuts, which is the potential's less what the bare slabs gain in DFT.", "check_against_measurements": {"summary": "The works were compared with published values for 30 pairs. The 6 pairs of solid elements, whose values rest on estimated surface energies, were 0.27 J/m² off (root mean square), but the 24 of a metal on a carbide, nitride or boride, mostly measured as liquid drops and then raised by 28% (the median by which the solid metals' calculated surface energies exceed their liquids' measured surface tensions), were 1.3 J/m² too high on average, and their differences hardly beat predicting none (1.15 against 1.26 J/m²). The work functions of 41 faces, nearly all of elements, were 0.31 eV off, and 0.11 eV too low on average. Works between other compounds, and the distance, are unchecked. About a fifth of the library was added after this comparison: most of its magnets, ordered alloys and semimetals, every crystal of over 24 atoms, and those with Pr, Nd or a noble gas.", "properties": {"work of separation": {"bar": "missed, with an error in a change of 1.18 J/m², against a bar of 0.45 and 1.44 for predicting no change", "least_change_taken_as_resolved": "1.45 J/m²"}, "contact potential": {"bar": "missed, with an error in a change of 0.41 eV, against a bar of 0.30 and 0.82 for predicting no change", "least_change_taken_as_resolved": "0.45 eV"}}}, "warnings": ["Nothing tests how far the two crystals would react in time, or whether this interface could be grown. Other faces, endings or oxygen contents can give very different values."], "caution": "Some of these results are doubtful; see the notes after them.", "substrate": {"formula": "NiS", "space_group": "R3m", "lattice_lengths_A": [9.471, 9.471, 3.118], "face": "(11-20)", "cells_in_the_ending": 1, "outer_planes_before_relaxing": "S, Ni at 0.3 Å, NiS at 1.6 Å, Ni at 2.8 Å", "on_the_relaxed_bare_face": "each element's outermost atom lies at a depth of 0.0 Å for S and 0.6 Å for Ni", "bare_work_function_eV": 5.5}, "film": {"formula": "W5Si3", "space_group": "I4/mcm", "lattice_lengths_A": [9.595, 9.595, 4.925], "face": "(110)", "cells_in_the_ending": 1, "outer_planes_before_relaxing": "W₂Si, W₂ at 1.0 Å, W₂Si₂ at 2.4 Å", "on_the_relaxed_bare_face": "each element's outermost atom lies at a depth of 0.0 Å for Si and 0.3 Å for W", "note": "The lattice lengths are the unstrained crystal's, and the bare levels the strained film's.", "bare_work_function_eV": 4.65}, "fit": "3 cells of W₅Si₃(110) on 6 of NiS(11-20), with [1-1-1] along [1-105], in 102.3 Å² and 204 atoms; the film is strained by +4.5% and −2.4% in the plane and −0.8% along its normal", "values": {"work_of_separation_J_per_m2": 3.03, "shortest_distance_across_A": 2.25, "contact_potential_eV": -0.85}, "standard_errors": {"work_of_separation_J_per_m2": 0.04, "contact_potential_eV": 0.08, "shortest_distance_across_A": 0.02}, "definitions": {"work_of_separation_J_per_m2": "The energy to part the interface into two relaxed slabs, with the film still strained.", "shortest_distance_across_A": "The shortest distance between an atom of the substrate and one of the film.", "contact_potential_eV": "The film's work function less the substrate's, on the bare faces that join.", "standard_errors": "Rough allowances for tied endings, a field in a slab, charge in r²SCAN's bands or a semimetal's gap on the k-mesh. They aren't statistical, and leave out the method's own error."}, "search": ["the learned potential PET-MAD, with D3's dispersion, relaxed 72 placings of 9 pairs of endings, and has a work of separation of 3.11 J/m² for this one", "NiS ends, before relaxing and in one cell of its face, in S, Ni at 0.3 Å, NiS at 1.6 Å, Ni at 2.8 Å", "W₅Si₃ ends, before relaxing and in one cell of its face, in W₂Si, W₂ at 1.0 Å, W₂Si₂ at 2.4 Å"], "other_endings": ["in the same DFT with NiS ending in Ni, S at 0.3 Å, S at 1.9 Å, Ni at 2.2 Å, which ranks 0.00 J/m² behind: contact potential −1.02 eV and work of separation 2.95 J/m², with a bare work function of 5.67 eV for NiS and Si–Ni nearest across (its joined cell's furthest atom, of Ni, moved 1.21 Å; less sure, for a rearranged joined cell, a rearranged bare slab and the start of a reaction or of mixing)", "in the same DFT with NiS ending in NiS, Ni at 1.2 Å, S at 1.6 Å, which ranks 0.21 J/m² behind: contact potential −0.72 eV and work of separation 2.77 J/m², with a bare work function of 5.37 eV for NiS and Si–Ni nearest across (its joined cell's furthest atom, of S, moved 1.89 Å; less sure, for a rearranged joined cell)", "another pair of endings ties with the first, in this ranking or in the potential's alone, so its values could have come first"], "bonding": "shortest distance across 2.25 Å (Si–Ni, the film's atom first); contacts within 1.17 times their covalent radii and 0.7 Å of both atoms' shortest: Si–Ni 3.9 per nm² at 2.25–2.47 Å, W–S 17.6 per nm² at 2.38–3.11 Å, W–Ni 13.7 per nm² at 2.61–2.95 Å", "structure": {"cell_A": [[5.196, 5.468, 0.0], [-8.314, 10.937, 0.0], [0.0, 0.0, 40.32]], "symbols": "S Ni Ni S Ni S S Ni Ni S Ni S S Ni Ni S Ni S S Ni Ni S Ni S S Ni Ni S Ni S S Ni Ni S Ni S S Ni Ni S Ni S S Ni Ni S Ni S S Ni Ni S Ni S S Ni Ni S Ni S S Ni Ni S Ni S S Ni Ni S Ni S S Ni Ni S Ni S S Ni Ni S Ni S S Ni Ni S Ni S S Ni Ni S Ni S S Ni Ni S Ni S S Ni Ni S Ni S Si Si W W Si W W W W Si Si W W Si W W Si Si W W Si W W W W Si Si W W Si W W Si Si W W Si W W W W Si Si W W Si W W Si Si W W Si W W W W Si Si W W Si W W Si Si W W Si W W W W Si Si W W Si W W Si Si W W Si W W W W Si Si W W Si W W", "substrate_atoms": 108, "positions_from_the_learned_potential_A": [[-3.05, 6.14, 6.66], [-2.56, 10.18, 7.3], [-4.28, 6.85, 8.42], [-4.14, 9.0, 8.22], [-2.07, 10.27, 9.76], [-2.7, 6.41, 9.98], [-4.75, 9.12, 11.57], [-3.12, 7.48, 11.91], [-3.12, 9.64, 13.16], [-1.63, 6.36, 13.16], [-3.12, 7.48, 14.41], [-4.73, 9.08, 14.83], [-2.67, 6.39, 16.49], [-1.91, 10.33, 16.49], [-4.16, 6.97, 18.01], [-3.86, 9.22, 18.73], [-1.94, 10.28, 19.1], [-2.36, 6.75, 19.94], [-4.09, 11.61, 6.66], [-3.6, 15.64, 7.3], [-5.32, 12.32, 8.42], [3.14, 3.53, 8.22], [-3.11, 15.74, 9.76], [-3.74, 11.88, 9.98], [2.52, 3.65, 11.57], [-4.16, 12.95, 11.91], [-4.16, 15.11, 13.16], [-2.67, 11.83, 13.16], [-4.16, 12.95, 14.41], [2.51, 3.67, 14.7], [-3.67, 11.7, 16.23], [-3.22, 15.7, 16.72], [-5.21, 12.34, 17.73], [3.37, 3.58, 17.51], [-2.61, 14.34, 20.1], [-3.42, 12.52, 19.17], [-7.21, 11.61, 6.66], [1.59, 4.71, 7.3], [-0.12, 1.38, 8.42], [0.02, 3.53, 8.22], [2.09, 4.8, 9.76], [-6.85, 11.88, 9.98], [-0.59, 3.65, 11.57], [1.04, 2.01, 11.91], [1.04, 4.17, 13.16], [-5.79, 11.83, 13.16], [1.04, 2.01, 14.41], [-0.6, 3.67, 14.72], [-6.83, 11.73, 16.23], [1.92, 4.8, 16.52], [-0.03, 1.52, 17.63], [0.21, 3.62, 17.73], [1.98, 4.42, 18.97], [-6.89, 12.22, 19.26], [0.07, 6.14, 6.66], [0.55, 10.18, 7.3], [-1.16, 6.85, 8.42], [-1.02, 9.0, 8.22], [1.05, 10.27, 9.76], [0.42, 6.41, 9.98], [-1.63, 9.12, 11.57], [-0.0, 7.48, 11.91], [-0.0, 9.64, 13.16], [1.49, 6.36, 13.16], [-0.0, 7.48, 14.41], [-1.61, 9.12, 14.71], [0.41, 6.46, 16.32], [1.05, 10.26, 16.72], [-0.95, 6.84, 18.03], [-0.64, 9.09, 17.77], [0.55, 10.01, 19.35], [0.58, 6.08, 19.59], [-0.97, 11.61, 6.66], [-5.68, 10.18, 7.3], [-2.2, 12.32, 8.42], [-2.06, 14.47, 8.22], [-5.19, 10.27, 9.76], [-0.62, 11.88, 9.98], [-2.67, 14.59, 11.57], [-1.04, 12.95, 11.91], [-6.24, 9.64, 13.16], [-4.75, 6.36, 13.16], [-1.04, 12.95, 14.41], [-2.67, 14.58, 14.76], [-0.43, 11.94, 16.3], [-5.1, 10.12, 16.81], [-1.98, 12.49, 17.59], [-6.89, 9.18, 17.92], [-5.73, 10.22, 19.56], [-0.35, 12.02, 19.77], [3.19, 6.14, 6.66], [-1.52, 4.71, 7.3], [1.96, 6.85, 8.42], [2.1, 9.0, 8.22], [-1.03, 4.8, 9.76], [3.54, 6.41, 9.98], [1.49, 9.12, 11.57], [3.11, 7.48, 11.91], [-2.08, 4.17, 13.16], [-0.59, 0.89, 13.16], [3.11, 7.48, 14.41], [1.51, 9.12, 14.83], [3.47, 6.49, 16.41], [-1.05, 4.89, 16.51], [1.94, 6.85, 17.94], [2.37, 8.84, 19.14], [-0.61, 4.07, 19.68], [3.65, 4.44, 20.37], [-2.45, 14.34, 33.66], [3.61, 4.31, 33.62], [-0.65, 3.74, 32.54], [3.38, 6.7, 32.54], [1.01, 1.57, 32.56], [-3.09, 15.79, 31.61], [2.0, 3.75, 31.62], [2.83, 8.4, 30.18], [-0.11, 2.03, 30.18], [-0.26, 4.66, 30.24], [2.98, 5.77, 30.24], [2.05, 3.81, 28.88], [-3.14, 15.73, 28.88], [1.01, 1.57, 27.95], [3.36, 6.66, 27.86], [-0.64, 3.77, 27.86], [3.61, 4.3, 26.86], [-2.45, 14.33, 26.86], [1.62, 2.86, 25.88], [-7.89, 11.21, 25.89], [-1.23, 2.5, 25.81], [2.94, 5.74, 24.86], [-0.17, 4.74, 24.83], [-0.08, 2.04, 23.57], [2.88, 8.48, 23.56], [2.01, 3.76, 23.51], [-3.09, 15.79, 23.53], [-0.12, 4.75, 22.18], [3.0, 5.84, 22.21], [-1.13, 2.5, 21.25], [-7.82, 11.26, 21.23], [1.58, 2.77, 21.18], [1.36, 5.22, 33.66], [-0.89, 6.13, 33.62], [0.04, 11.03, 32.54], [-1.13, 8.52, 32.54], [1.71, 8.86, 32.56], [0.72, 6.68, 31.61], [-2.5, 5.57, 31.62], [-1.67, 10.22, 30.18], [0.58, 9.32, 30.18], [-4.76, 6.48, 30.24], [-1.52, 7.59, 30.24], [-2.46, 5.63, 28.88], [0.67, 6.62, 28.88], [1.71, 8.86, 27.95], [-1.14, 8.48, 27.86], [0.05, 11.06, 27.86], [-0.89, 6.12, 26.86], [1.36, 5.21, 26.86], [-2.89, 4.69, 25.87], [1.11, 7.57, 25.87], [-0.53, 9.76, 25.78], [-1.57, 7.54, 24.85], [-4.73, 6.53, 24.84], [0.59, 9.33, 23.47], [-1.68, 10.21, 23.51], [-2.53, 5.61, 23.53], [0.75, 6.75, 23.48], [-4.77, 6.4, 22.13], [-1.59, 7.51, 22.12], [-0.73, 9.62, 21.14], [1.29, 7.71, 21.18], [-2.73, 4.73, 21.23], [-3.15, 7.04, 33.66], [-5.4, 7.95, 33.62], [-4.46, 12.85, 32.54], [-5.63, 10.34, 32.54], [-2.8, 10.68, 32.56], [-3.78, 8.5, 31.61], [-1.81, 12.86, 31.62], [-6.18, 12.04, 30.18], [-3.92, 11.15, 30.18], [-4.07, 13.77, 30.24], [-6.03, 9.41, 30.24], [-1.76, 12.92, 28.88], [-3.83, 8.44, 28.88], [-2.8, 10.68, 27.95], [-5.64, 10.3, 27.86], [-4.45, 12.88, 27.86], [-5.4, 7.95, 26.86], [-3.14, 7.04, 26.86], [-2.2, 11.97, 25.87], [-3.4, 9.37, 25.85], [-5.06, 11.58, 25.81], [-6.08, 9.33, 24.82], [-4.03, 13.81, 24.85], [-3.93, 11.09, 23.56], [-6.18, 12.02, 23.55], [-1.83, 12.82, 23.49], [-3.78, 8.44, 23.45], [-4.12, 13.78, 22.18], [-6.08, 9.34, 22.15], [-5.02, 11.57, 21.26], [-3.45, 9.38, 21.11], [-2.34, 11.89, 21.21]], "relaxed_positions_A": [[-3.05, 6.14, 6.66], [-2.56, 10.18, 7.3], [-4.28, 6.85, 8.42], [-4.14, 9.0, 8.22], [-2.07, 10.27, 9.76], [-2.7, 6.41, 9.98], [-4.75, 9.12, 11.57], [-3.12, 7.48, 11.91], [-3.12, 9.64, 13.16], [-1.63, 6.36, 13.16], [-3.12, 7.48, 14.41], [-4.73, 9.07, 14.86], [-2.66, 6.39, 16.48], [-2.01, 10.29, 16.54], [-4.15, 6.98, 17.94], [-3.86, 9.22, 18.68], [-1.92, 10.21, 19.14], [-2.84, 6.96, 20.44], [-4.09, 11.61, 6.66], [-3.6, 15.64, 7.3], [-5.32, 12.32, 8.42], [3.14, 3.53, 8.22], [-3.11, 15.74, 9.76], [-3.74, 11.88, 9.98], [2.52, 3.65, 11.57], [-4.16, 12.95, 11.91], [-4.16, 15.11, 13.16], [-2.67, 11.83, 13.16], [-4.16, 12.95, 14.41], [2.51, 3.67, 14.71], [-3.69, 11.77, 16.28], [-3.24, 15.7, 16.73], [-5.25, 12.35, 17.79], [3.32, 3.6, 17.58], [-2.63, 14.37, 20.1], [-3.47, 12.57, 19.24], [-7.21, 11.61, 6.66], [1.59, 4.71, 7.3], [-0.12, 1.38, 8.42], [0.02, 3.53, 8.22], [2.09, 4.8, 9.76], [-6.85, 11.88, 9.98], [-0.59, 3.65, 11.57], [1.04, 2.01, 11.91], [1.04, 4.17, 13.16], [-5.79, 11.83, 13.16], [1.04, 2.01, 14.41], [-0.6, 3.66, 14.72], [-6.84, 11.73, 16.27], [1.91, 4.78, 16.51], [-0.04, 1.5, 17.69], [0.11, 3.61, 17.83], [1.88, 4.45, 19.01], [-6.9, 12.23, 19.32], [0.07, 6.14, 6.66], [0.55, 10.18, 7.3], [-1.16, 6.85, 8.42], [-1.02, 9.0, 8.22], [1.05, 10.27, 9.76], [0.42, 6.41, 9.98], [-1.63, 9.12, 11.57], [-0.0, 7.48, 11.91], [-0.0, 9.64, 13.16], [1.49, 6.36, 13.16], [-0.0, 7.48, 14.41], [-1.63, 9.12, 14.72], [0.44, 6.4, 16.25], [1.08, 10.26, 16.68], [-0.96, 6.92, 17.81], [-0.62, 9.07, 17.72], [0.56, 9.98, 19.34], [0.36, 6.17, 19.57], [-0.97, 11.61, 6.66], [-5.68, 10.18, 7.3], [-2.2, 12.32, 8.42], [-2.06, 14.47, 8.22], [-5.19, 10.27, 9.76], [-0.62, 11.88, 9.98], [-2.67, 14.59, 11.57], [-1.04, 12.95, 11.91], [-6.24, 9.64, 13.16], [-4.75, 6.36, 13.16], [-1.04, 12.95, 14.41], [-2.67, 14.58, 14.78], [-0.51, 11.87, 16.26], [-5.1, 10.15, 16.84], [-1.96, 12.43, 17.71], [-6.9, 9.17, 17.94], [-5.68, 10.19, 19.6], [-0.5, 11.92, 19.5], [3.19, 6.14, 6.66], [-1.52, 4.71, 7.3], [1.96, 6.85, 8.42], [2.1, 9.0, 8.22], [-1.03, 4.8, 9.76], [3.54, 6.41, 9.98], [1.49, 9.12, 11.57], [3.11, 7.48, 11.91], [-2.08, 4.17, 13.16], [-0.59, 0.89, 13.16], [3.11, 7.48, 14.41], [1.52, 9.13, 14.82], [3.46, 6.47, 16.44], [-1.06, 4.87, 16.5], [1.88, 6.8, 17.94], [2.34, 8.79, 19.19], [-0.65, 4.09, 19.82], [3.59, 4.44, 20.4], [-2.41, 14.33, 33.74], [3.66, 4.3, 33.7], [-0.6, 3.73, 32.62], [3.42, 6.69, 32.62], [1.06, 1.56, 32.64], [-3.04, 15.78, 31.69], [2.05, 3.74, 31.7], [2.88, 8.39, 30.26], [-0.06, 2.02, 30.26], [-0.21, 4.65, 30.32], [3.03, 5.76, 30.32], [2.09, 3.8, 28.96], [-3.09, 15.72, 28.97], [1.06, 1.56, 28.03], [3.41, 6.65, 27.94], [-0.6, 3.76, 27.94], [3.66, 4.29, 26.94], [-2.41, 14.32, 26.94], [1.66, 2.84, 25.95], [-7.85, 11.21, 25.95], [-1.2, 2.48, 25.88], [2.97, 5.71, 24.93], [-0.14, 4.72, 24.9], [-0.06, 2.0, 23.64], [2.92, 8.46, 23.61], [2.02, 3.73, 23.57], [-3.03, 15.78, 23.59], [-0.11, 4.75, 22.29], [3.01, 5.8, 22.28], [-1.12, 2.48, 21.33], [-7.84, 11.26, 21.28], [1.59, 2.78, 21.23], [1.4, 5.21, 33.74], [-0.85, 6.12, 33.7], [0.09, 11.02, 32.62], [-1.08, 8.51, 32.62], [1.75, 8.85, 32.64], [0.77, 6.67, 31.69], [-2.46, 5.56, 31.7], [-1.63, 10.21, 30.26], [0.63, 9.31, 30.26], [-4.72, 6.47, 30.32], [-1.48, 7.58, 30.32], [-2.41, 5.62, 28.96], [0.72, 6.61, 28.97], [1.75, 8.85, 28.03], [-1.09, 8.47, 27.94], [0.1, 11.05, 27.94], [-0.85, 6.11, 26.94], [1.4, 5.2, 26.94], [-2.86, 4.67, 25.94], [1.16, 7.57, 25.95], [-0.5, 9.78, 25.85], [-1.51, 7.53, 24.92], [-4.68, 6.56, 24.86], [0.64, 9.33, 23.57], [-1.61, 10.22, 23.55], [-2.46, 5.59, 23.61], [0.84, 6.74, 23.57], [-4.72, 6.51, 22.15], [-1.38, 7.53, 22.28], [-0.67, 9.66, 21.19], [1.28, 7.69, 21.21], [-2.84, 4.65, 21.34], [-3.1, 7.03, 33.74], [-5.35, 7.94, 33.7], [-4.41, 12.84, 32.62], [-5.58, 10.33, 32.62], [-2.75, 10.67, 32.64], [-3.74, 8.49, 31.69], [-1.76, 12.85, 31.7], [-6.13, 12.03, 30.26], [-3.87, 11.14, 30.26], [-4.02, 13.76, 30.32], [-5.98, 9.4, 30.32], [-1.72, 12.91, 28.96], [-3.78, 8.43, 28.97], [-2.75, 10.67, 28.03], [-5.6, 10.29, 27.94], [-4.41, 12.87, 27.94], [-5.35, 7.94, 26.94], [-3.1, 7.03, 26.94], [-2.15, 11.96, 25.93], [-3.35, 9.39, 25.94], [-4.99, 11.57, 25.87], [-6.06, 9.33, 24.88], [-3.99, 13.83, 24.91], [-3.9, 11.07, 23.6], [-6.12, 12.04, 23.6], [-1.83, 12.82, 23.54], [-3.72, 8.49, 23.55], [-4.09, 13.81, 22.22], [-6.09, 9.32, 22.18], [-4.97, 11.54, 21.31], [-3.45, 9.32, 21.19], [-2.27, 11.92, 21.22]], "largest_force_eV_per_A": 0.053}, "notes_on_the_results": {"warnings": ["The joined cell has rearranged, moving an atom of S in NiS by 2.1 Å, and another search could end elsewhere.", "The crystals have begun to react or mix, and the values include that. These atoms have lost at least half of their shortest bonds to their own crystal, and are bonded to the other: 2 S of NiS (from Ni to W)."]}, "run_times": ["structure search with the learned potential PET-MAD and D3 (204 atoms): 661 s on 16 vCPUs (AMD EPYC).", "r²SCAN+rVV10 relaxation of a slab in our DFT code, 7 runs (96 to 204 atoms): 158 to 1,388 s each on 16 vCPUs (AMD EPYC, Intel Xeon).", "r²SCAN+rVV10 single point of a slab in our DFT code, 3 runs (204 atoms): 334 to 518 s each on 60 vCPUs (AMD EPYC, Intel Xeon).", "r²SCAN+rVV10 single point of a slab in our DFT code, 4 runs (96 to 108 atoms): 156 to 213 s each on 16 vCPUs (AMD EPYC, Intel Xeon)."]}